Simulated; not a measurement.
{"formula": "C12S2Cl10", "space_group": "C2/c", "property": "band gap", "method": {"name": "HSE06, without phonons or spin–orbit coupling, but for the values that name the coupling", "program": "dft", "known_error": ""}, "notes": ["HSE06's band edges were sought on its k-mesh, at points where the ground state's bands lie at or near their edges, and where its own levels pointed to a narrower gap. So a place that symmetry doesn't fix is usually taken from those bands, and is only rough.", "Coordinates of k are in the reciprocal axes of the conventional cell."], "values": {"band_gap_eV": 3.52, "gap_type": "indirect", "valence_top_at": "near k = (0, 0.5, 0)", "conduction_bottom_at": "zone-boundary point k = (1, 0, 0)", "least_direct_gap_eV": 3.64, "least_direct_gap_at": "near k = (1, 0.26, 0)", "band_gap_with_spin_orbit_eV": 3.52}, "structure": {"cell": {"a": 15.091, "b": 8.615, "c": 14.062, "beta": 110.72}, "sites": [["C", "8f", 0.0785, 0.1698, 0.3738], ["C", "8f", 0.1052, 0.3212, 0.3588], ["C", "8f", 0.1411, 0.0455, 0.3856], ["C", "8f", 0.1979, 0.3474, 0.3617], ["C", "8f", 0.2328, 0.0734, 0.3867], ["C", "8f", 0.2385, 0.2755, 0.6253], ["S", "8f", 0.021, 0.4737, 0.3284], ["Cl", "8f", 0.0322, 0.1328, 0.1231], ["Cl", "8f", 0.1053, 0.1408, 0.8933], ["Cl", "8f", 0.1265, 0.2416, 0.6243], ["Cl", "8f", 0.1888, 0.4235, 0.0948], ["Cl", "8f", 0.2344, 0.4675, 0.8503]], "relaxed_in": "r²SCAN+rVV10", "starting_structure": "a measured one from the Crystallography Open Database"}, "ground_state": {"method": "r²SCAN+rVV10", "program": "dft", "energy_above_hull_meV_per_atom": 123, "band_gap_eV": 2.69, "magnetic_order": "none"}, "notes_on_the_results": {"notes": ["Spin–orbit coupling doesn't change the gap in r²SCAN on this structure, and so is taken not to change HSE06's.", "The remaining notes are on the crystal's structure and ground state.", "Its volume ends 5% smaller than in the measured structure from which it began. The calculation leaves out thermal and zero-point expansion."]}, "run_times": {"this_property": ["HSE06 single point with band energies (48 atoms, 15 k-points, bands at 7 k-points): 75 s on 32 vCPUs (Intel Xeon).", "r²SCAN single point, 2 runs (48 atoms): 11 s (64 k-points) and 13 s (15 k-points) on 16 vCPUs.", "r²SCAN single point with band energies, 3 runs (48 atoms, 15 k-points): from 15 s (bands at 50 k-points) to 45 s (bands at 29 k-points) on 16 vCPUs, summing to 98 s.", "r²SCAN+SOC single point with band energies (48 atoms, 15 k-points, with a search for the band edges over many further k-points): 21 s on 16 vCPUs (AMD EPYC).", "Together these used 78 vCPU-minutes.", "Of these, the runs added for a study of the band edges with spin–orbit coupling (methods run: r²SCAN, r²SCAN+SOC) used 38 vCPU-minutes.", "A calculation may also rest on runs that weren't added for it."]}}